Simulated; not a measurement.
{"formula": "LaZrSbO6", "space_group": "P312", "property": "lattice thermal conductivity", "of": {"temperature_K": 300}, "method": {"name": "the phonons' Boltzmann equation with three-phonon, four-phonon and isotope scattering, and wave-like tunnelling between branches, on forces from r²SCAN", "program": "The DFT code, phono3py 4.13 and FourPhonon 1.3, with our own scripts for the force constants", "known_error": "In our test of r²SCAN near 300 K on 44 crystals that are bonded in three dimensions, it lay typically 13% above single crystals' measured values and 50% above polycrystals', and one in ten was off by a factor of 2."}, "notes": ["The crystal is taken as perfectly ordered, and any mixing of its elements on one kind of site, as in a solid solution, would usually lower the conductivity, and greatly if their masses differ widely.", "The conductivity is a mean over directions, for the perfect lattice as it is at 0 K, whether or not that survives to this temperature.", "The force constants were fitted to the forces in 158 randomly displaced supercells, with Born charges found by perturbation theory with r²SCAN.", "The strongest bonds set the cubic forces' share, which says little of a loosely held atom.", "The carriers' medians are weighted by the heat that each mode carries, and that of the free path needn't be the product of the other two. These medians follow whichever modes still carry the heat, so more scattering can raise them.", "Branches are counted from the lowest at each wavevector.", "The phonons' mesh has 1,331 wavevectors, and a listed mode's share of the heat is that of all its equivalent wavevectors together. The modes nearest Γ also stand for the longer waves that the mesh misses, so their shares, and those of the lowest frequencies, depend on the mesh.", "Tunnelling between branches is in the conductivity, and is left out of the shares of the heat and of the medians.", "Wavevectors q are in the reciprocal axes of the conventional cell.", "The values leave out spin–orbit coupling.", "The remaining notes are on the crystal's structure and ground state.", "The gap in r²SCAN is typically 20 to 30% too narrow, by our tests."], "values": {"conductivity_W_per_m_K": 5.3, "conductivity_by_axis_W_per_m_K": {"a": 5.7, "b": 5.7, "c": 4.4}, "isotopically_pure_conductivity_W_per_m_K": 5.3, "conductivity_in_100_nm_grains_W_per_m_K": 3.9, "conductivity_by_axis_within_one_100_nm_grain_W_per_m_K": {"a": 4.1, "b": 4.1, "c": 3.5}, "frequency_below_which_heat_is_carried_in_100_nm_grains_cm-1": {"50%": 71, "90%": 260}, "percent_of_heat_by_the_lowest_three_branches_in_100_nm_grains": 72, "lattice_thermal_diffusivity_mm2_per_s": 2.4, "isochoric_heat_capacity_MJ_per_m3_K": 2.2, "heat_carriers": {"median_free_path_nm": 21, "median_speed_km_per_s": 2.6, "median_lifetime_ps": 8.1, "percent_of_heat_capacity_that_carries_half_the_heat": 1.8}, "frequency_below_which_heat_is_carried_cm-1": {"50%": 62, "90%": 198}, "percent_of_heat_by_frequency_cm-1": {"0 to 50": 34, "50 to 100": 44, "100 to 150": 7, "150 to 200": 5, "200 to 250": 2, "250 to 300": 4, "over 300": 4}, "percent_of_heat_by_branch": {"1": 29, "2": 26, "3": 23, "4": 3, "5": 1, "6": 2, "7 to 27": 15}, "modes_that_carry_the_most_heat": [{"branch": 3, "at": "q = (1/11, 0, 0)", "equivalent_wavevectors": 6, "frequency_cm-1": 43, "speed_km_per_s": 6.5, "lifetime_ps": 31, "percent_of_heat": 6.7}, {"branch": 3, "at": "q = (1/11, 0, 1/11)", "equivalent_wavevectors": 12, "frequency_cm-1": 52, "speed_km_per_s": 5.9, "lifetime_ps": 13, "percent_of_heat": 3.8}, {"branch": 1, "at": "q = (1/11, 0, 1/11)", "equivalent_wavevectors": 12, "frequency_cm-1": 24, "speed_km_per_s": 3.2, "lifetime_ps": 42, "percent_of_heat": 3.7}, {"branch": 2, "at": "q = (1/11, 0, 1/11)", "equivalent_wavevectors": 12, "frequency_cm-1": 27, "speed_km_per_s": 3.2, "lifetime_ps": 28, "percent_of_heat": 2.6}, {"branch": 1, "at": "q = (1/11, 0, 0)", "equivalent_wavevectors": 6, "frequency_cm-1": 17, "speed_km_per_s": 2.5, "lifetime_ps": 63, "percent_of_heat": 2.0}, {"branch": 2, "at": "q = (1/11, 0, 0)", "equivalent_wavevectors": 6, "frequency_cm-1": 24, "speed_km_per_s": 3.6, "lifetime_ps": 28, "percent_of_heat": 1.9}, {"branch": 3, "at": "q = (0, 0, 1/11)", "equivalent_wavevectors": 2, "frequency_cm-1": 30, "speed_km_per_s": 5.0, "lifetime_ps": 44, "percent_of_heat": 1.9}, {"branch": 3, "at": "q = (1/11, 1/11, 0)", "equivalent_wavevectors": 6, "frequency_cm-1": 73, "speed_km_per_s": 6.1, "lifetime_ps": 11, "percent_of_heat": 1.5}], "heat_capacity_weighted_anharmonic_linewidth_percent_of_frequency": 1.6, "cubic_forces_at_classical_thermal_displacements_percent_of_harmonic": 14, "four_phonon_percent_of_heat_carrying_phonons_scattering": 4, "tunnelling_percent_of_conductivity": 4}, "structure": {"cell": {"a": 5.419, "c": 5.141}, "sites": [["La", "1a", 0, 0, 0], ["Zr", "1d", "1/3", "2/3", 0.5], ["Sb", "1f", "2/3", "1/3", 0.5], ["O", "6l", 0.3749, 0.0154, 0.2846]], "relaxed_in": "r²SCAN", "starting_structure": "a calculated one, made by putting other elements into a structure from the Materials Project or the Crystallography Open Database and relaxing it with the learned potential PET-OMat"}, "ground_state": {"method": "r²SCAN", "program": "dft", "energy_above_hull_meV_per_atom": 50, "magnetic_order": "none"}, "notes_on_the_results": {"notes": ["The conductivity would be 5% higher without four-phonon scattering, and unchanged in the relaxation-time approximation.", "Our own correction for the longest sound waves, which phono3py's mesh samples poorly, gives 10% of the conductivity.", "The grains' walls are taken to scatter every phonon. The conductivity in grains includes 0.20 W/(m K) of tunnelling, which was calculated again with the walls' scattering added to the modes' widths. The values by axis within one grain include tunnelling.", "Tunnelling isn't calculated again for the mean values without four-phonon scattering and with one isotope of each element, but is held at 0.20 W/(m K).", "By the fitted force constants, the lowest optical mode at Γ is 96 cm⁻¹, moving the atoms mostly along c, with 33% of its kinetic energy on Sb, 25% on O, 24% on La and 17% on Zr; and the lowest mode of the waves that double the cell, at L, is 24 cm⁻¹, moving the atoms mostly perpendicular to c, with 58% of its kinetic energy on La, 19% on Zr, 12% on O and 11% on Sb. Under 40 cm⁻¹ the fit can be off by tens of cm⁻¹, and can hide a weak instability. A mode can be low because its atoms are heavy, so these shares needn't show which atom is held most loosely.", "A separate calculation of its harmonic spectrum, by frozen waves, found no imaginary mode at its own wavevectors."]}, "run_times": {"this_property": ["Drawing of randomly displaced supercells: 1 s on 4 vCPUs (AMD EPYC).", "r²SCAN single point, 148 runs: from 12 s (27 atoms, 12 k-points) to 39 s (45 atoms, 2×2×2 k-mesh) on 4 vCPUs, summing to 56 min.", "r²SCAN single point, 14 runs (45 atoms, 12 k-points): 9 to 18 s each on 16 vCPUs (Intel Xeon), summing to 3.0 min.", "r²SCAN DFPT permittivity and Born charges with their ground state (9 atoms, 81 k-points, further k-points of its own for the field's response): 29 s on 4 vCPUs (Intel Xeon).", "phono3py and FourPhonon, phonon Boltzmann transport with three-phonon scattering and randomly sampled four-phonon processes, after a fit of force constants to given forces (9 atoms, 1,331 three-phonon q-points): 5.3 min on 16 vCPUs (AMD EPYC).", "Together these used 6.0 vCPU-hours."]}}